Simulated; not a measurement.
{"material": "amorphous Sn₃₄In₃₁Al₂₇Ga₈ oxide", "family": "amorphous oxide semiconductors", "design": {"base": "Sn", "second": "Ga", "second_percent": 8, "third": "In", "third_percent": 31, "fourth": "Al", "fourth_percent": 27}, "nominal_atomic_percent": {"Al": 10.11, "Ga": 3.0, "In": 11.61, "O": 62.55, "Sn": 12.73}, "method": "One cell of this glass, which learned potentials quenched from the melt and DFT then relaxed. One cell's values scatter about the glass's. Springs kept the hot anions from pairing. So fast a quench leaves more disorder than a real glass has, and the composition may really crystallise or unmix. VASP then calculated the cells in r²SCAN+rVV10 at one k-point, without spin. A cell counts as relaxed if no force is over 0.15 eV/Å. A learned potential proposes how the ions follow a strain or a field, and directions in which it slides are pinned. That can leave one cell's modulus a fifth too high. The moduli are Voigt's averages, an upper bound. Neighbours are counted within 1.32 times the cation's usual distance to its three nearest anions, and their means are over the cations. The mean bond length averages each kind of bond's median. The formation energy is from the elements' crystals and molecules, whose runs had their own cutoff and k-meshes, with no correction. The electrons' responses are plain r²SCAN's. ε∞ is from our DFT code, by perturbation theory on a 3×3×3 mesh, with the cells as VASP had relaxed them. The ions' part of κ is VASP's, with Born charges from a finite field at one k-point. The spectrum is VASP's, of independent electrons on a 3×3×3 mesh, with the empty bands raised by HSE06's shift. Tauc's line is fitted where α is 30,000 to 200,000 per cm, and no gap is given where it ends well below the cells' lowest transitions. The index is at 633 nm, from our DFT code's ε∞, with that spectrum's dispersion.", "check_against_measurements": {"summary": "Against measurements on dense films and bulk glasses of oxides and oxynitrides, this method's mean error, and its root-mean-square error in a change, were: density 1% low and 5% (45 cases); Young's modulus 18% low and 21% (29 cases); index 1% high and 3% (34 cases); dielectric constant κ 3% low and 37% (76 cases); Tauc gap 13% low and 23% (31 cases, and 1 with no value). Over amorphous materials of all sorts, they were 1% high and 2% for 50 bond lengths, and 1% high and 13% for 53 coordination numbers. No formation energy or thermal conductivity was compared. Those cases had ε∞ from VASP's finite field at one k-point, so the index and κ with our DFT code's ε∞ haven't been compared with measurements.", "properties": {"density": {"bar": "met", "least_change_taken_as_resolved": "12%"}, "Young's modulus": {"bar": "missed, with an error in a change of 21% (23% among films), against a bar of 11% and 64% for predicting no change", "least_change_taken_as_resolved": "26%"}, "refractive index": {"bar": "missed, with an error in a change of 4.1% among films, against a bar of 3.5% and 19% for predicting no change", "least_change_taken_as_resolved": "7%"}, "dielectric constant κ": {"bar": "missed, with an error in a change of 37% (45% among films), against a bar of 15% and 90% for predicting no change", "least_change_taken_as_resolved": "57%"}, "mean bond length": {"bar": "missed, with an error in a change of 2.7% among films, against a bar of 2% and 22% for predicting no change", "least_change_taken_as_resolved": "4%"}, "mean coordination number": {"bar": "missed, with an error in a change of 13% (15% among films), against a bar of 10% and 69% for predicting no change", "least_change_taken_as_resolved": "17%"}}}, "atoms_in_the_cell": {"Al": 10, "Ga": 3, "In": 11, "O": 60, "Sn": 12}, "density_g_per_cm3": 5.752, "youngs_modulus_gpa": 130.046, "mean_coordination": 5.25, "mean_bond_length_angstrom": 2.016, "formation_energy_ev_per_atom": -2.172, "static_dielectric_constant": 12.167, "refractive_index": 1.987, "bulk_modulus_gpa": 124.821, "shear_modulus_gpa": 49.024, "electronic_dielectric_constant": 3.805, "hse06_gap_between_levels_at_gamma_ev": 2.851, "failures": [], "structure_from_the_learned_potential": {"cubic_cell_side_angstrom": 10.618, "positions_angstrom": {"Al": [[1.393, 4.05, 5.94], [1.682, 3.834, 0.085], [1.837, 6.15, 1.931], [0.709, 2.775, 2.897], [0.008, 8.514, 1.475], [6.056, 9.62, 5.655], [4.564, 7.57, 3.452], [9.466, 0.278, 2.059], [7.445, 6.943, 7.18], [8.727, 3.913, 1.087]], "Ga": [[5.658, 3.775, 1.152], [3.683, 4.615, 3.677], [6.781, 6.104, 10.436]], "In": [[1.123, 9.9, 4.528], [6.883, 2.232, 6.426], [9.134, 9.988, 7.008], [4.434, 10.075, 9.256], [9.712, 2.085, 5.271], [9.989, 6.19, 9.476], [6.154, 10.373, 2.183], [10.308, 5.437, 3.745], [6.852, 4.805, 4.169], [7.523, 1.227, 10.092], [0.704, 9.78, 9.587]], "O": [[3.121, 2.893, 10.386], [2.961, 5.072, 5.453], [6.929, 7.528, 0.954], [0.743, 1.192, 8.84], [5.225, 9.499, 7.333], [10.388, 10.278, 0.722], [9.317, 9.154, 2.63], [5.356, 4.982, 10.365], [8.382, 10.183, 9.022], [3.942, 6.974, 7.501], [9.146, 6.514, 7.503], [2.615, 2.614, 6.185], [7.204, 4.059, 2.054], [10.253, 1.279, 3.265], [0.107, 3.215, 7.019], [0.32, 4.233, 9.678], [7.496, 8.498, 6.237], [9.552, 7.925, 10.562], [2.345, 1.874, 3.439], [4.94, 3.522, 4.751], [0.466, 3.444, 4.525], [8.375, 6.329, 4.013], [0.396, 0.498, 6.111], [9.097, 2.506, 0.047], [1.468, 9.407, 2.596], [0.254, 6.84, 2.234], [1.929, 4.742, 2.951], [6.966, 7.23, 8.88], [0.446, 5.641, 5.667], [3.954, 8.06, 10.174], [5.603, 0.808, 5.525], [1.288, 2.553, 1.24], [3.422, 4.679, 8.371], [4.695, 1.079, 2.809], [2.978, 0.005, 5.578], [10.003, 8.615, 5.281], [1.199, 6.596, 8.431], [6.172, 10.112, 10.482], [3.242, 0.085, 0.447], [8.006, 3.395, 5.122], [4.757, 8.414, 5.004], [8.124, 2.205, 8.211], [3.937, 1.33, 8.292], [7.84, 0.715, 1.583], [5.123, 5.903, 3.578], [8.404, 5.165, 10.46], [4.143, 3.6, 2.106], [5.777, 2.347, 10.522], [9.986, 3.992, 2.277], [6.872, 9.514, 3.987], [2.508, 9.734, 8.175], [4.79, 8.875, 2.287], [1.437, 8.241, 0.278], [8.239, 0.689, 5.808], [1.86, 8.165, 5.679], [3.073, 7.181, 2.548], [6.382, 5.873, 6.222], [2.232, 5.529, 0.313], [5.631, 3.565, 7.47], [10.506, 8.853, 7.944]], "Sn": [[4.548, 3.102, 9.067], [4.551, 5.134, 6.647], [3.016, 6.517, 9.289], [8.389, 8.294, 4.168], [3.032, 8.88, 1.331], [3.965, 1.664, 4.709], [7.701, 8.694, 10.16], [2.085, 1.011, 7.281], [9.981, 2.71, 8.797], [3.513, 8.74, 6.574], [3.201, 1.795, 1.566], [0.314, 7.309, 6.701]]}}, "structure_relaxed_by_dft": {"cubic_cell_side_angstrom": 10.601, "positions_angstrom": {"Al": [[1.398, 4.049, 5.938], [1.669, 3.82, 0.091], [1.825, 6.138, 1.931], [0.71, 2.776, 2.898], [10.6, 8.493, 1.474], [6.058, 9.608, 5.645], [4.568, 7.558, 3.442], [9.463, 0.287, 2.046], [7.432, 6.937, 7.166], [8.705, 3.903, 1.086]], "Ga": [[5.635, 3.78, 1.145], [3.672, 4.617, 3.659], [6.754, 6.094, 10.412]], "In": [[1.119, 9.883, 4.515], [6.866, 2.235, 6.411], [9.116, 9.981, 7.007], [4.431, 10.063, 9.236], [9.695, 2.081, 5.268], [9.971, 6.182, 9.464], [6.147, 10.363, 2.181], [10.286, 5.418, 3.755], [6.848, 4.799, 4.162], [7.509, 1.224, 10.075], [0.724, 9.758, 9.569]], "O": [[3.102, 2.872, 10.355], [2.955, 5.07, 5.433], [6.901, 7.512, 0.971], [0.743, 1.19, 8.828], [5.234, 9.484, 7.323], [10.373, 10.255, 0.71], [9.312, 9.152, 2.633], [5.302, 4.987, 10.33], [8.365, 10.165, 9.012], [3.951, 6.955, 7.493], [9.133, 6.505, 7.491], [2.627, 2.621, 6.177], [7.185, 4.048, 2.055], [10.241, 1.276, 3.264], [0.124, 3.209, 7.02], [0.315, 4.23, 9.665], [7.495, 8.489, 6.224], [9.523, 7.901, 10.569], [2.337, 1.862, 3.435], [4.943, 3.513, 4.742], [0.467, 3.435, 4.53], [8.359, 6.317, 3.995], [0.396, 0.503, 6.101], [9.082, 2.497, 0.051], [1.475, 9.392, 2.586], [0.248, 6.832, 2.248], [1.902, 4.721, 2.941], [6.95, 7.233, 8.865], [0.454, 5.634, 5.668], [3.948, 8.043, 10.159], [5.593, 0.805, 5.508], [1.278, 2.538, 1.24], [3.392, 4.655, 8.337], [4.693, 1.095, 2.79], [2.977, 0.004, 5.568], [9.998, 8.598, 5.267], [1.209, 6.601, 8.429], [6.152, 10.1, 10.475], [3.223, 0.078, 0.434], [8.007, 3.401, 5.12], [4.758, 8.392, 4.998], [8.108, 2.197, 8.191], [3.944, 1.336, 8.265], [7.834, 0.707, 1.573], [5.129, 5.892, 3.555], [8.374, 5.141, 10.431], [4.112, 3.599, 2.089], [5.769, 2.35, 10.5], [9.964, 3.984, 2.273], [6.857, 9.485, 3.971], [2.511, 9.721, 8.163], [4.771, 8.88, 2.297], [1.427, 8.209, 0.283], [8.212, 0.684, 5.789], [1.866, 8.148, 5.672], [3.079, 7.151, 2.541], [6.372, 5.868, 6.206], [2.224, 5.508, 0.319], [5.642, 3.58, 7.472], [10.491, 8.842, 7.933]], "Sn": [[4.538, 3.102, 9.048], [4.544, 5.121, 6.627], [3.026, 6.487, 9.279], [8.383, 8.281, 4.163], [3.029, 8.859, 1.323], [3.958, 1.66, 4.695], [7.68, 8.683, 10.161], [2.083, 1.018, 7.265], [9.963, 2.703, 8.785], [3.517, 8.72, 6.567], [3.189, 1.783, 1.554], [0.323, 7.3, 6.696]]}}, "run_times": ["r²SCAN response to a field in our DFT code, 4 runs (96 to 104 atoms): 25 to 27 s each on one H100."]}